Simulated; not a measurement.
{"formula": "C8H8Br2N4O2Re", "space_group": "C2/c", "property": "refractive index and optical absorption", "method": {"name": "r²SCAN+rVV10 by independent particles, moved to HSE06's gap, without excitons, local fields, phonons or spin–orbit coupling", "program": "dft", "known_error": "We have no test on magnets, and in our tests on 54 other crystals with direct gaps over 1.2 eV, it missed the refractive index measured below the gap by 3% on average."}, "notes": ["Spin–orbit coupling, which is left out, may change the gap and this spectrum.", "The onsets share the error of HSE06's gap. In our one test on a magnet of a 4d or 5d metal HSE06's gap was about 2 eV wider than the measured one, and in 44 magnetic insulators of 3d metals it missed by 0.7 eV on average.", "The remaining notes are on the crystal's structure and ground state.", "Without a U, the gap in r²SCAN+rVV10 of a compound with moments on an open d shell can be several times too narrow.", "The magnetic orders were compared without spin–orbit coupling, which is strong on Re, and can change which is lowest.", "r²SCAN+rVV10 can choose the wrong magnetic order, or give one to a crystal that really has none."], "caution": "Some of these results are doubtful; see the notes after them.", "values": {"refractive_index_at_long_wavelengths": 1.9, "electronic_permittivity": 3.61, "refractive_index_at_589_nm": 1.9, "refractive_index_at_589_nm_by_polarisation": {"at 12° from c": 1.8, "along b": 1.93, "at 10° from a": 1.97}, "birefringence_at_long_wavelengths": 0.048, "birefringence_at_589_nm": 0.169, "abbe_number": null, "onset_of_direct_absorption_at_1_per_μm_eV": 1.34, "onset_above_band_gap_eV": 0.05, "onset_of_direct_absorption_at_10_per_μm_eV": 3.44, "direct_absorption_at_589_nm_per_μm": 0, "efficiency_of_an_ideal_solar_cell_0.5_μm_thick_by_direct_absorption_percent": 16.3}, "structure": {"cell": {"a": 7.303, "b": 13.944, "c": 12.511, "beta": 88.79}, "sites": [["Re", "4e", 0, 0.1335, 0.25], ["C", "8f", 0.0912, 0.3357, 0.3663], ["C", "8f", 0.1281, 0.0296, 0.3126], ["C", "8f", 0.1753, 0.2604, 0.6439], ["C", "8f", 0.2326, 0.3803, 0.4156], ["O", "8f", 0.2, 0.0371, 0.8481], ["N", "8f", 0.1217, 0.1817, 0.5919], ["N", "8f", 0.1506, 0.2477, 0.3289], ["H", "8f", -0.0039, 0.172, 0.5602], ["H", "8f", 0.047, 0.36, 0.1443], ["H", "8f", 0.0876, 0.3212, 0.6591], ["H", "8f", 0.2425, 0.4498, 0.4529], ["Br", "8f", 0.2298, 0.1483, 0.0967]], "relaxed_in": "r²SCAN+rVV10", "starting_structure": "a measured one from the Crystallography Open Database"}, "ground_state": {"method": "r²SCAN+rVV10", "program": "dft", "energy_above_hull_meV_per_atom": 230, "magnetic_order": "ferromagnetic", "kind_of_order_is_decided_in_this_method": false}, "notes_on_the_results": {"notes": ["Every transition is moved up by 0.83 eV, which makes the least direct gap 1.29 eV, as in HSE06. That is also its band gap.", "The transition across r²SCAN+rVV10's least direct gap, at Γ, is weak: its Kane energy 2|p|²/m is 0.02 eV, as a mean over polarisations. No transition at that point up to 3.0 eV higher has a mean Kane energy of 1 eV.", "Some polarisation reaches 1 per μm at 1.30 eV, and at 1.39 eV all of them do, a spread of 0.09 eV. The first polarisation lies along a and the last along b, 90° apart.", "Up to 8 eV, the mean ε₂, smoothed by 0.1 eV, has 5 peaks, of which the lowest in energy and the most prominent are 1.0 at 1.5 eV, 1.8 at 3.5 eV, 3.9 at 5.9 eV and 4.6 at 6.6 eV.", "The mean index rises by 0.0993 from 656 to 486 nm, for an Abbe number of 9.1, which doesn't count, since the crystal absorbs at or near those wavelengths.", "Sunlight (AM1.5G) offers 36.0 mA/cm² above the band gap of 1.29 eV, of which a film 500 nm thick on a mirror, with no reflection at its front, absorbs 18.1. With only the radiative loss of a perfect absorber with that gap, a film's efficiency would be 16.3%. That is as uncertain as the absorption near the edge.", "The shift exceeds the gap that it corrects, so the strength of the absorption near the edge is uncertain. Where that absorption is strong, the index is uncertain too, even at long wavelengths. In a magnet one shift for all transitions is crude, and those within an ion's own shell, which colour many such crystals, are missing. If p, d or f levels of Re form a band edge, spin–orbit coupling mixes them, which can brighten a weak or forbidden transition, though not one that parity forbids, and can shrink the spread between polarisations.", "The remaining notes are on the crystal's structure and ground state.", "The magnetic order is undecided, since the lowest states are too close to rank with confidence. The spins lie 7.3 Å or more apart and hardly couple, so they would be paramagnetic at all but the lowest temperatures.", "The gap depends on the order: in r²SCAN+rVV10 and on the same k-points, another state, with opposed spins and no net moment, has a gap that is 0.09 eV wider."]}, "run_times": {"this_property": ["HSE06 single point with band energies (50 atoms, 12 k-points, bands at 5 k-points, spin-polarised): 2.4 min on 16 vCPUs (Intel Xeon).", "r²SCAN+rVV10 single point with independent-particle optics (50 atoms, 80 k-points, 252 bands, k·p interpolation between the k-points, spin-polarised): 70 s on 16 vCPUs (AMD EPYC).", "r²SCAN+rVV10 single point with independent-particle optics (50 atoms, 80 k-points, 1 k-point for the optics, 67 empty bands, spin-polarised): 53 s on 16 vCPUs (AMD EPYC).", "Together these used 71 vCPU-minutes."]}}